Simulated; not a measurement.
{"formula": "Ni4Al", "space_group": "Imma", "property": "magnetic ground state among collinear orders", "method": {"name": "r²SCAN", "program": "dft", "known_error": "On metals of V to Ni other than oxides and halides in our tests, it told rightly whether a magnet has a net moment or is an antiferromagnet in 82 of 96, made strong magnets' net moments 14% too large on average, and gave moments to 13 of 22 that have no magnetic order. Its competing phases and elements may have used any of our builds. Put on one zero, their energies agreed within 0.13 meV per atom in nine of ten, but about one magnetic run in fifty ended in another state."}, "notes": ["The moments are spins alone, and a site's is that within a sphere whose radius is about 0.4 of its atom's shortest bond.", "A label such as Ni1 counts that element's sites, in the structure's order.", "Moments that are too large can reverse the polarisation's sign, as they do in iron.", "Another structure of this formula, one from Alexandria in space group I4/m, lies 34 meV per atom below the crystal.", "In our tests r²SCAN made most magnetic metals' net moments too large, a few by over half. A weak moment can be several times too large, and even a large one may not be real."], "caution": "Some of these results are doubtful; see the notes after them.", "structure": {"cell": {"a": 3.79, "b": 4.883, "c": 11.9}, "sites": [["Ni", "4a", 0, 0, 0], ["Ni", "4e", 0, 0.25, 0.3948], ["Ni", "8h", 0, 0.0056, 0.1972], ["Al", "4e", 0, 0.25, 0.605]], "relaxed_in": "r²SCAN", "starting_structure": "a calculated one from the Alexandria database"}, "values": {"magnetic_order": "ferromagnetic", "kind_of_order_is_decided_in_this_method": true, "net_moment_μB_per_formula_unit": 1.32, "magnetisation_T": 0.28, "site_moments_μB": {"Ni1": 0.34, "Ni2": 0.28, "Ni3": 0.46}, "spin_polarisation_at_fermi_level_percent": -37, "list_of_orders": [{"order": "parallel spins", "energy_meV_per_magnetic_atom": 0}, {"order": "spins opposed in all of the Ni2–Ni2 pairs at 3.50 Å (0.3 μB on only 3/4 of the Ni)", "energy_meV_per_magnetic_atom": 8.8}, {"order": "no moments", "energy_meV_per_magnetic_atom": 16.6}]}, "ground_state": {"method": "r²SCAN", "program": "dft", "energy_above_hull_meV_per_atom": 83}, "notes_on_the_results": {"notes": ["By their coarse meshes of k-points, the list's energies can be several meV off.", "The polarisation is averaged over about 0.1 eV, and is negative since it favours the minority spin.", "DFT often gives a metal weak moments that the real one lacks, so this one's may not be real.", "This is the lowest state found from 16 collinear starts. The list's distances and energies, per Ni, are from rougher runs with fewer k-points, on the structure relaxed from parallel spins. With the two compared states relaxed and with the full k-points, the best other state lies 9.2 meV per Ni higher."]}}